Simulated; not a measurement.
{"formula": "Fe2Co3Ni4", "space_group": "C2/m", "property": "Bader charges", "method": {"name": "r²SCAN, with Bader's analysis of the density", "program": "our DFT code", "known_error": "In our tests on over 100 crystals, our DFT code's and VASP's mean charges of an element differed by 0.01 e in the median, and by about 0.3 e at most, in perchlorates, where our DFT code's match a calculation with all the electrons."}, "notes": ["A Bader charge is not an oxidation state: in a salt it's usually smaller, and in an alloy it also counts how the atoms share the space.", "Our own script averages the atoms' charges, and gives any maximum of the density on a bond between two like atoms of a non-metal or metalloid to those atoms.", "Electrons between the atoms, as in an electride, count as an atom's unless the density has a maximum there.", "The remaining notes are on the crystal's structure and ground state.", "r²SCAN puts the magnetic metals Cr, Fe and Co too low in energy beside many of their compounds, so one that has been made can seem unstable, most of all where that element is among its competing phases.", "r²SCAN can give a metal moments that are too large, or that the real one lacks, and can choose the wrong order."], "structure": {"cell": {"a": 10.877, "b": 3.337, "c": 5.7, "beta": 108.19}, "sites": [["Fe", "4i", 0.4439, 0, 0.6712], ["Co", "2a", 0, 0, 0], ["Co", "4i", 0.1168, 0, 0.6731], ["Ni", "4i", 0.2222, 0, 0.3323], ["Ni", "4i", 0.3327, 0, 0.999]], "relaxed_in": "r²SCAN", "starting_structure": "a calculated one from the Alexandria database"}, "values": {"mean_charges_e": {"Fe": 0.36, "Co": 0.01, "Ni": -0.18}, "mean_basin_volumes_Å3": {"Fe": 10.5, "Co": 11.0, "Ni": 11.0}}, "ground_state": {"method": "r²SCAN", "program": "our DFT code", "energy_above_hull_meV_per_atom": 68, "magnetic_order": "ferromagnetic"}, "run_times": {"this_property": ["Our DFT code, r²SCAN single point with Bader charges (9 atoms, 972 k-points, spin-polarised): 74 s on 16 vCPUs (AMD EPYC)."]}}